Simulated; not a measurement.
{"formula": "Cu2Au5Zn", "space_group": "I4/mmm", "property": "Mössbauer parameters", "of": {"nucleus": "197Au"}, "method": {"name": "r²SCAN", "program": "dft", "known_error": "Those of linear gold(I) were 11 to 38% too small, and those of square-planar gold(III) up to 1.9 mm/s off, most of all where the measured one is near zero."}, "notes": ["Spin–orbit coupling is left out, which can move the gradients at and beside Au. In our tests it moved some heavy elements' by next to nothing, and Bi's in Bi₂Se₃ by over half."], "structure": {"cell": {"a": 5.7, "c": 7.733}, "sites": [["Cu", "4c", 0, 0.5, 0], ["Au", "2a", 0, 0, 0], ["Au", "8f", 0.25, 0.25, 0.25], ["Zn", "2b", 0, 0, 0.5]], "relaxed_in": "r²SCAN", "starting_structure": "a calculated one from the Alexandria database"}, "values": {"sites": {"Au1": {"isomer_shift_mm_per_s": null, "quadrupole_splitting_mm_per_s": -0.5, "Vzz_1e21_V_per_m2": -4.72, "asymmetry": 0, "Vzz_axis": "along c"}, "Au2": {"isomer_shift_mm_per_s": null, "quadrupole_splitting_mm_per_s": 1.14, "Vzz_1e21_V_per_m2": 10.5, "asymmetry": 0.41, "Vzz_axis": "at 15° to its shortest bond (to Zn)"}}}, "ground_state": {"method": "r²SCAN", "program": "dft", "energy_above_hull_meV_per_atom": 37, "magnetic_order": "none"}, "notes_on_the_results": {"notes": ["The parameters are for atoms at rest. Velocities are for the γ ray of 77.3 keV. The splitting has the sign of eQVzz, for the ground level's tabulated quadrupole moment Q of +547 mb (Stone, IAEA, INDC(NDS)-0833, 2021). A site's number counts its element's sites in the structure's order.", "At Au1 the isomer shift comes out as +0.03 mm/s.", "At Au2 the isomer shift comes out as +0.79 mm/s.", "By Löwdin's projections in the DFT code, Au1's d orbitals hold 9.76 electrons, and dxy + dx²−y² − (dxz + dyz)/2 − dz² is +0.01, with z along the axis of Vzz; Au2's d orbitals hold 9.76 electrons, and dxy + dx²−y² − (dxz + dyz)/2 − dz² is 0.00, with z along the axis of Vzz. These counts move charge from anions to cations, so they compare only between sites with like neighbours, and to about 0.03 electron. A positive imbalance makes Vzz more positive, but uneven p orbitals, which aren't counted, often outweigh it.", "The isomer shift is against a source in Pt, from the density at the nucleus by a straight line that is fitted to the measured shifts of 12 sites. It misses those by nearly a fifth of their range, so the shift isn't given as a value."]}, "run_times": {"this_property": ["r²SCAN single point with electric field gradients (8 atoms, 15×15×15 k-mesh): 97 s on 4 vCPUs (Intel Xeon).", "r²SCAN single point with electric field gradients on a coarser k-mesh as a check (8 atoms, 1,536 k-points): 26 s on 4 vCPUs (Intel Xeon).", "r²SCAN single point (8 atoms, 9×9×9 k-mesh): 22 s on 4 vCPUs (AMD EPYC).", "Together these used 9.7 vCPU-minutes."]}}